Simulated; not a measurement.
{"formula": "MgPt2Zn", "space_group": "Cmmm", "property": "Bader charges", "method": {"name": "r²SCAN, with Bader's analysis of the density", "program": "our DFT code", "known_error": "In our tests on over 100 crystals, our DFT code's and VASP's mean charges of an element differed by 0.01 e in the median, and by about 0.3 e at most, in perchlorates, where our DFT code's match a calculation with all the electrons."}, "notes": ["A Bader charge is not an oxidation state: in a salt it's usually smaller, and in an alloy it also counts how the atoms share the space.", "Our own script averages the atoms' charges, and gives any maximum of the density on a bond between two like atoms of a non-metal or metalloid to those atoms.", "Electrons between the atoms, as in an electride, count as an atom's unless the density has a maximum there.", "The values leave out spin–orbit coupling."], "caution": "The crystal's structure or ground state is in some doubt; see the notes after the results.", "values": {"mean_charges_e": {"Mg": 1.63, "Pt": -1.12, "Zn": 0.61}, "mean_basin_volumes_Å3": {"Mg": 4.9, "Pt": 21.6, "Zn": 10.8}}, "structure": {"cell": {"a": 5.805, "b": 6.946, "c": 2.919}, "sites": [["Mg", "2a", 0, 0, 0], ["Pt", "4f", 0.25, 0.25, 0.5], ["Zn", "2b", 0.5, 0, 0]], "relaxed_in": "r²SCAN", "starting_structure": "a calculated one from the Alexandria database"}, "ground_state": {"method": "r²SCAN", "program": "our DFT code", "energy_above_hull_meV_per_atom": 10, "magnetic_order": "none"}, "notes_on_the_results": {"notes": ["The remaining notes are on the crystal's structure and ground state.", "The crystal lies 10 meV per atom above another structure of this formula, one from OQMD in space group I4/mmm."]}, "run_times": {"this_property": ["Our DFT code, r²SCAN single point with Bader charges (4 atoms, 3,672 k-points): 50 s on 4 vCPUs (Intel Xeon)."]}}